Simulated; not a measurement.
{"formula": "Bi2Sn3S8", "space_group": "C2/m", "property": "phonon spectrum", "method": {"name": "harmonic phonons by finite displacements in r²SCAN+rVV10", "program": "Our DFT code for the forces and phonopy 4.13 for the interpolation, with our own scripts for the force constants and sums", "known_error": "In our tests of r²SCAN, 11 of 136 crystals with a measured structure had an imaginary mode, and in 7 crystals whose lowest mode was at 20i to 73i cm⁻¹, VASP's lay within 9 cm⁻¹ of it."}, "notes": ["The force constants are from frozen waves at 6 distinct wavevectors, on a superlattice that is at least 13 Å across. The softest waves were calculated again with more k-points.", "The band gap in r²SCAN+rVV10 is too small for Born charges, so the LO–TO splitting is left out near Γ, and the top of each band of modes may be too low. So may the highest frequency, and any gap between the bands may be too wide or not be real.", "The zone's boundary is listed only where a wave doubles the cell.", "The dispersion's lines are in the reciprocal axes of the conventional cell, and run from Γ up to the wave that doubles the primitive cell. A point with * is interpolated, which is least sure for the lowest branches, and can make a real mode imaginary. Without the LO–TO splitting, its longitudinal modes may be too low at ζ = 0, and any interpolated point is less sure.", "A negative frequency is an imaginary one.", "Wavevectors q are in the reciprocal axes of the conventional cell.", "The vibrations are calculated without spin–orbit coupling, which can shift them with such heavy atoms.", "The remaining notes are on the crystal's structure and ground state.", "Without spin–orbit coupling, the gap in r²SCAN+rVV10 of a compound of Pb, Bi or Po can be far wider than the real one, as it is in PbTe and Bi₂Te₃."], "caution": "Some of these results are doubtful; see the notes after them.", "structure": {"cell": {"a": 14.189, "b": 7.396, "c": 6.879, "beta": 109.14}, "sites": [["Bi", "4i", 0.2465, 0, 0.8342], ["Sn", "2a", 0, 0, 0], ["Sn", "4h", 0, 0.2629, 0.5], ["S", "4i", 0.1079, 0, 0.4242], ["S", "4i", 0.3973, 0, 0.593], ["S", "8j", 0.1205, 0.2501, 0.8791]], "relaxed_in": "r²SCAN+rVV10", "starting_structure": "a calculated one from the Alexandria database"}, "values": {"has_imaginary_modes": true, "most_imaginary_frequency_cm-1": -22, "most_imaginary_at": "q = (1, 0, 1/2)", "highest_frequency_cm-1": 332, "optical_frequencies_at_gamma_cm-1": [44, 57, 61, 62, 64, 65, 71, 75, 84, 98, 101, 111, 118, 125, 155, 156, 164, 188, 189, 193, 194, 208, 213, 227, 228, 228, 241, 244, 259, 263, 277, 283, 284, 286, 311, 330], "frequencies_at_zone_boundary_cm-1": {"q = (1, 0, 1/2)": [-22, 21, 34, 38, 43, 54, 57, 60, 72, 76, 82, 97, 97, 108, 109, 132, 133, 153, 157, 168, 173, 188, 197, 207, 214, 214, 220, 220, 230, 243, 256, 260, 262, 278, 282, 284, 294, 322, 331], "q = (1/2, 1/2, 0)": [-17, 34, 43, 45, 48, 63, 68, 69, 71, 79, 84, 88, 92, 112, 124, 126, 134, 141, 149, 181, 190, 191, 205, 209, 211, 221, 232, 235, 238, 245, 253, 260, 265, 272, 277, 284, 298, 309, 330], "q = (1/2, 1/2, 1/2)": [19, 39, 43, 44, 47, 51, 67, 70, 77, 79, 93, 101, 101, 113, 114, 125, 136, 142, 148, 170, 172, 194, 200, 207, 211, 218, 220, 236, 244, 247, 250, 267, 267, 273, 275, 288, 294, 309, 331], "q = (0, 0, 1/2)": [21, 31, 37, 39, 47, 47, 51, 72, 76, 84, 84, 87, 93, 106, 115, 128, 132, 152, 156, 169, 181, 184, 196, 207, 208, 217, 222, 227, 237, 256, 258, 258, 267, 275, 278, 285, 290, 314, 331], "q = (1, 0, 0)": [24, 30, 40, 42, 48, 55, 56, 74, 76, 79, 90, 93, 97, 100, 112, 117, 131, 159, 163, 172, 194, 198, 199, 206, 209, 216, 223, 226, 238, 244, 254, 263, 266, 270, 275, 286, 294, 326, 328]}, "dispersion_cm-1": {"(ζ, 0, 0)": {"ζ = 0": [0, 0, 0, 44, 57, 61, 62, 64, 65, 71, 75, 84, 98, 101, 111, 118, 125, 155, 156, 164, 188, 189, 193, 194, 208, 213, 227, 228, 228, 241, 243, 259, 263, 277, 283, 284, 285, 311, 330], "ζ = 1/2*": [14, 21, 31, 53, 54, 56, 57, 65, 72, 73, 76, 95, 97, 108, 111, 114, 134, 158, 163, 173, 189, 194, 195, 200, 207, 209, 222, 226, 235, 244, 248, 258, 262, 275, 278, 285, 294, 317, 331], "ζ = 1": [24, 30, 40, 42, 48, 55, 56, 74, 76, 79, 90, 93, 97, 100, 112, 117, 131, 159, 163, 172, 194, 198, 199, 206, 209, 216, 223, 226, 238, 244, 254, 263, 266, 270, 275, 286, 294, 326, 328]}, "(0, ζ, 0)": {"ζ = 0": [0, 0, 0, 44, 57, 61, 62, 64, 65, 71, 75, 84, 98, 101, 111, 118, 125, 155, 156, 164, 188, 189, 193, 194, 208, 213, 227, 228, 228, 241, 243, 259, 263, 277, 283, 284, 285, 311, 330], "ζ = 1/4*": [-12, 17, 37, 43, 52, 54, 61, 65, 68, 78, 82, 87, 93, 95, 121, 125, 132, 150, 155, 173, 180, 183, 197, 203, 216, 221, 229, 231, 234, 238, 245, 262, 262, 272, 282, 284, 292, 310, 330], "ζ = 1/2*": [13, 15, 32, 51, 53, 60, 67, 71, 72, 80, 85, 86, 93, 114, 121, 127, 135, 144, 153, 184, 188, 191, 193, 207, 219, 220, 229, 237, 241, 243, 258, 258, 265, 276, 276, 278, 299, 310, 330], "ζ = 1": [24, 30, 40, 42, 48, 55, 56, 74, 76, 79, 90, 93, 97, 100, 112, 117, 131, 159, 163, 172, 194, 198, 199, 206, 209, 216, 223, 226, 238, 244, 254, 263, 266, 270, 275, 286, 294, 326, 328]}, "(0, 0, ζ)": {"ζ = 0": [0, 0, 0, 44, 57, 61, 62, 64, 65, 71, 75, 84, 98, 101, 111, 118, 125, 155, 156, 164, 188, 189, 193, 194, 208, 213, 227, 228, 228, 241, 243, 259, 263, 277, 283, 284, 285, 311, 330], "ζ = 1/4*": [16, 22, 24, 42, 47, 53, 54, 68, 69, 77, 83, 90, 97, 109, 110, 122, 134, 153, 156, 176, 184, 196, 198, 203, 207, 214, 218, 221, 230, 239, 249, 261, 261, 276, 281, 285, 293, 313, 331], "ζ = 1/2": [21, 31, 37, 39, 47, 47, 51, 72, 76, 84, 84, 87, 93, 106, 115, 128, 132, 152, 156, 169, 181, 184, 196, 207, 208, 217, 222, 227, 237, 256, 258, 258, 267, 275, 278, 285, 290, 314, 331]}}, "density_of_states": {"bin_width_cm-1": 20, "percent_of_modes": [2, 6, 8, 8, 9, 5, 5, 4, 4, 7, 9, 6, 7, 9, 6, 2, 3], "percent_imaginary": 0.4}, "mean_frequency_cm-1": null, "zero_point_energy_meV_per_atom": null, "vibrational_entropy_J_per_K_mol_atoms": null, "isochoric_heat_capacity_J_per_K_mol_atoms": null}, "ground_state": {"method": "r²SCAN+rVV10", "program": "our DFT code", "energy_above_hull_meV_per_atom": 114, "magnetic_order": "none"}, "notes_on_the_results": {"notes": ["With so small a gap the electrons are smeared by 0.15 eV, as a metal's are, which can put some of them across it.", "There are imaginary modes at 2 of the 6 wavevectors that were calculated. The lowest calculated mode is 22i cm⁻¹ at q = (1, 0, 1/2). It has 56% of its kinetic energy on Sn and 44% on S. So the crystal would probably distort at 0 K, unless zero-point motion prevents it. Heat can make such a structure stable, which harmonic phonons can't show.", "The sums over the modes don't count as values, since they need every mode to be real. With every imaginary mode, which is 0.4% of all, taken as a real one of the same size, the sums over the zone give a mean frequency of 165 cm⁻¹, a zero-point energy of 30.7 meV per atom, and at 298 K an entropy of 37.0 and a heat capacity of 23.3 J/(K·mol of atoms). The lowest gap in the spectrum runs from 299 to 306 cm⁻¹."]}, "run_times": {"this_property": ["Our DFT code, r²SCAN+rVV10 single point, 173 runs: from 7 s (13 atoms, 192 k-points) to 4.0 min (26 atoms, 192 k-points) on 16 vCPUs, summing to 3.8 h.", "phonopy, phonon spectrum and thermal properties from given force constants (13 atoms): 2 s on 4 vCPUs (AMD EPYC).", "phonopy, phonon density of states from given force constants (13 atoms): 2 s on 4 vCPUs (AMD EPYC).", "phonopy, phonon dispersion from given force constants (13 atoms): 1 s on 4 vCPUs (AMD EPYC).", "Together these used 61 vCPU-hours."]}}